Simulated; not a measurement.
{"formula": "CeRhSb", "space_group": "Pnma", "property": "orbital make-up of the electronic states", "method": {"name": "r²SCAN, with Löwdin's projections of the states", "program": "our DFT code", "known_error": "In our tests on 61 crystals, our DFT code and VASP agreed within 0.05 eV on a centre and 1 point on a share nine times in ten, but another choice of orbitals often changes a share by 10 to 60% of itself, and typically moves a centre by 0.1 eV, or by 0.3 for an early metal's d and 0.7 for a metal's p."}, "notes": ["Our DFT code projects the states on free atoms' orbitals, made orthogonal by Löwdin's method, and our own script averages over energy, so counts and shares are approximate.", "A shell's centre is the mean energy of the middle 80% of its filled states, over all its element's atoms, and its marks are the means around their 10% and 90% points. Its count includes its share of the bonds, so a formally empty shell has one too.", "Energies are from the Fermi level, and states are counted down to −12 eV, or −17 for Ce 5d, Sb 5s and Sb 5p. A shell may have gaps between its marks, so its centre is a mean and needn't be a level. Weight in a distant band can pull a mark far out, and the centre too.", "Densities of states are of both spins, and are converged to about 5%, except beside narrow peaks and in dips. Those at the Fermi level are averaged over about 0.1 eV, so beside a steep edge they take in its tail.", "The rest of the states lies in shells that aren't named, such as most elements' outer s, or in no orbital, as between the atoms. Most metals' empty p shells aren't projected on, so their neighbours' counts and shares take in part of that weight.", "The d shell of Ce is wide enough to take in part of the neighbours' states, so its weight in the filled states and at the Fermi level can be too high.", "These states are calculated without spin–orbit coupling, which would split Ce 4f and Sb 5p.", "The remaining notes are on the crystal's structure and ground state.", "r²SCAN leaves the 4f electron of trivalent Ce at the Fermi level, which can make an insulator a metal. A partly filled 4f shell has several states in r²SCAN, and a calculation can end in one that is up to 0.1 eV per atom above the lowest.", "r²SCAN can give a metal moments that are too large, or that the real one lacks, and can choose the wrong order."], "caution": "The crystal's structure or ground state is in some doubt; see the notes after the results.", "values": {"filled_shells": {"Ce 5d": {"electrons_per_atom": 2.2, "centre_eV": -2.4, "lower_mark_eV": null, "upper_mark_eV": -0.4}, "Ce 4f": {"electrons_per_atom": 1.2, "centre_eV": -0.35, "lower_mark_eV": -1.9, "upper_mark_eV": -0.1}, "Rh 4d": {"electrons_per_atom": 8.4, "centre_eV": -2.22, "lower_mark_eV": -3.9, "upper_mark_eV": -0.9}, "Sb 5s": {"electrons_per_atom": 1.4, "centre_eV": -9.76, "lower_mark_eV": -10.2, "upper_mark_eV": -7.0}, "Sb 5p": {"electrons_per_atom": 3.4, "centre_eV": -3.17, "lower_mark_eV": -4.7, "upper_mark_eV": -0.6}}, "states_at_the_fermi_level_per_eV_per_atom": 0.98, "mean_states_per_eV_per_atom_in_ranges_from_the_fermi_level": {"−1.5 to 0 eV": 1.02, "−0.3 to 0 eV": 1.59, "0 to 0.3 eV": 0.63, "0 to 1.5 eV": 1.81}, "shares_at_the_fermi_level_percent": {"Ce 4f": 52, "Rh 4d": 18, "Ce 5d": 14, "Sb 5p": 12, "Sb 5s": 1, "the rest": 4}, "states_at_the_fermi_level_per_eV_per_atom_of_its_element": {"Ce 5d": 0.4, "Ce 4f": 1.52, "Rh 4d": 0.52, "Sb 5s": 0.02, "Sb 5p": 0.37}}, "structure": {"cell": {"a": 7.437, "b": 4.66, "c": 7.811}, "sites": [["Ce", "4c", 0.0155, 0.25, 0.1998], ["Rh", "4c", 0.2967, 0.25, 0.92], ["Sb", "4c", 0.1854, 0.25, 0.5906]], "relaxed_in": "r²SCAN", "starting_structure": "a measured one from the Crystallography Open Database"}, "ground_state": {"method": "r²SCAN", "program": "our DFT code", "energy_above_hull_meV_per_atom": 0, "magnetic_order": "antiferromagnetic"}, "notes_on_the_results": {"notes": ["Part of Ce 5d lies far down, among the s bands, which pull its lower mark down to −6.9 eV, so that isn't given as a value.", "Within 1.5 eV of the Fermi level the density of states, per eV and atom and averaged over about 0.1 eV, is highest (5.19) at the upper end of that range. Within 1.5 eV of the Fermi level it is lowest (0.38) at +0.55 eV.", "The remaining notes are on the crystal's structure and ground state.", "A further run with spin–orbit coupling ended with markedly other moments than the ground state's, which may or may not be the coupling's doing."]}, "run_times": {"this_property": ["Our DFT code, r²SCAN single point with density of states (24 atoms, 100 k-points, 567-point k-mesh for the density of states, spin-polarised): 4.8 min on 16 vCPUs (AMD EPYC)."]}}